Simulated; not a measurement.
{"formula": "C2H8AsNO6", "space_group": "P2_1/c", "property": "orbital make-up of the electronic states", "method": {"name": "r²SCAN+rVV10, with Löwdin's projections of the states", "program": "our DFT code", "known_error": "In our tests on 61 crystals, our DFT code and VASP agreed within 0.05 eV on a centre and 1 point on a share nine times in ten, but another choice of orbitals often changes a share by 10 to 60% of itself, and typically moves a centre by 0.1 eV, or by 0.3 for an early metal's d and 0.7 for a metal's p."}, "notes": ["Our DFT code projects the states on free atoms' orbitals, made orthogonal by Löwdin's method, and our own script averages over energy, so counts and shares are approximate.", "A shell's centre is the mean energy of the middle 80% of its filled states, over all its element's atoms, and its marks are the means around their 10% and 90% points. Its count includes its share of the bonds, so a formally empty shell has one too.", "What a shell has below the lowest energy that is counted, as in the 2s bands of N, O and F, is left out, so its count can be short.", "Energies are from the valence-band top, and states are counted down to −12 eV, or −17 for As 4s. A shell may have gaps between its marks, so its centre is a mean and needn't be a level. Weight in a distant band can pull a mark far out, and the centre too.", "The shares of the highest filled and the lowest empty state are means over any states that are degenerate with them. Those within 0.3 eV can differ, since a flatter band nearby can outweigh that state.", "The rest of the states lies in shells that aren't named, such as most elements' outer s, or in no orbital, as between the atoms.", "The remaining notes are on the crystal's structure and ground state.", "In a crystal of molecules, the gap in r²SCAN+rVV10 was typically 35 to 45% narrower than by G₀W₀ in our tests."], "values": {"filled_shells": {"C 2p": {"electrons_per_atom": 2.3, "centre_eV": -5.07, "lower_mark_eV": -8.0, "upper_mark_eV": -2.2}, "H 1s": {"electrons_per_atom": 0.5, "centre_eV": -6.03, "lower_mark_eV": -8.8, "upper_mark_eV": -3.0}, "As 4s": {"electrons_per_atom": 0.6, "centre_eV": -8.86, "lower_mark_eV": -9.6, "upper_mark_eV": -5.7}, "As 4p": {"electrons_per_atom": 1.2, "centre_eV": -4.71, "lower_mark_eV": -7.2, "upper_mark_eV": -2.4}, "O 2p": {"electrons_per_atom": 4.9, "centre_eV": -2.7, "lower_mark_eV": -7.1, "upper_mark_eV": -0.5}, "N 2p": {"electrons_per_atom": 3.9, "centre_eV": -6.6, "lower_mark_eV": -8.2, "upper_mark_eV": -3.5}}, "shares_within_0.3_eV_of_the_valence_band_top_percent": {"O 2p": 88, "C 2p": 9, "H 1s": 1, "the rest": 2}, "shares_within_0.3_eV_of_the_conduction_band_bottom_percent": {"H 1s": 25, "As 4s": 24, "O 2p": 22, "C 2p": 4, "As 4p": 1, "N 2p": 1, "the rest": 24}, "shares_of_the_highest_filled_state_percent": {"O 2p": 87, "C 2p": 10, "H 1s": 1, "the rest": 2}, "shares_of_the_lowest_empty_state_percent": {"H 1s": 28, "As 4s": 24, "O 2p": 19, "C 2p": 2, "N 2p": 1, "the rest": 26}}, "structure": {"cell": {"a": 7.789, "b": 4.671, "c": 17.363, "beta": 91.82}, "sites": [["C", "4e", 0.2064, 0.2348, 0.0696], ["C", "4e", 0.2817, 0.1346, 0.4989], ["H", "4e", -0.0042, 0.2068, 0.8167], ["H", "4e", 0.091, 0.1158, 0.0524], ["H", "4e", 0.1708, 0.1037, 0.6114], ["H", "4e", 0.2619, 0.6687, 0.9266], ["H", "4e", 0.2814, 0.5884, 0.6486], ["H", "4e", 0.3845, 0.5927, 0.5647], ["H", "4e", 0.3698, 0.0828, 0.308], ["H", "4e", 0.4383, 0.1472, 0.1294], ["As", "4e", 0.25, 0.5319, 0.2944], ["O", "4e", 0.0902, 0.1112, 0.8487], ["O", "4e", 0.1786, 0.6612, 0.2105], ["O", "4e", 0.2094, 0.6082, 0.9781], ["O", "4e", 0.3465, 0.7231, 0.8513], ["O", "4e", 0.392, 0.2415, 0.7762], ["O", "4e", 0.3974, 0.2497, 0.965], ["N", "4e", 0.3332, 0.0372, 0.1057]], "relaxed_in": "r²SCAN+rVV10", "starting_structure": "a measured one from the Crystallography Open Database"}, "ground_state": {"method": "r²SCAN+rVV10", "program": "our DFT code", "energy_above_hull_meV_per_atom": 103, "magnetic_order": "none"}, "run_times": {"this_property": ["Our DFT code, r²SCAN+rVV10 single point with density of states (72 atoms, 72 k-points, 336-point k-mesh for the density of states): 75 s on 16 vCPUs (AMD EPYC)."]}}